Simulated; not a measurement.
{"formula": "CsCuMnSe3", "space_group": "P2_1/m", "property": "plasma frequency and Fermi velocity", "method": {"name": "r²SCAN+rVV10", "program": "The DFT code and BoltzTraP2 26.3.1", "known_error": "In our tests on 28 metals, its plasma frequencies missed the measured ones by 13% in the median and were mostly too high, most of all in the magnets Fe and FeSn, at 1.7 and 2.6 times the measured."}, "notes": ["BoltzTraP2 interpolated the bands from 511 irreducible k-points. The sums over the Fermi surface are at 300 K, without spin–orbit coupling. The plasma frequency is Drude's, unscreened. All electrons are taken to have one mean free path λ, which isn't calculated. Correlations that make electrons heavier are left out.", "These are the figures of the magnetic order that is given, and can change much with that order.", "The remaining notes are on the crystal's structure and ground state.", "Without a U, r²SCAN+rVV10 can turn an insulating sulfide or selenide with moments into a metal, as r²SCAN did GaV₄S₈ in our tests, though most such metals had no gap in HSE06 either.", "r²SCAN+rVV10 can give a metal moments that are too large, or that the real one lacks, and can choose the wrong order."], "caution": "The crystal's structure or ground state is in some doubt; see the notes after the results.", "structure": {"cell": {"a": 8.956, "b": 3.807, "c": 9.828, "beta": 115.5}, "sites": [["Cs", "2e", 0.2384, 0.25, 0.2686], ["Cu", "2e", 0.0719, 0.25, 0.5948], ["Mn", "2e", 0.6802, 0.25, 0.1484], ["Se", "2e", 0.1347, 0.25, 0.8607], ["Se", "2e", 0.5163, 0.25, 0.8668], ["Se", "2e", 0.773, 0.25, 0.4301]], "relaxed_in": "r²SCAN+rVV10", "starting_structure": "a calculated one from the Alexandria database"}, "values": {"plasma_frequency_eV": 1.53, "rms_fermi_velocity_1e5_m_per_s": 2.07, "resistivity_times_mean_free_path_1e-16_ohm_m2": 52.0, "lowest_plasma_frequency_eV": 0.52, "highest_plasma_frequency_eV": 2.11, "resistivity_times_mean_free_path_along_best_axis_1e-16_ohm_m2": 29.0, "resistivity_times_mean_free_path_along_worst_axis_1e-16_ohm_m2": 245, "spin_polarisation_of_current_percent": 56}, "ground_state": {"method": "r²SCAN+rVV10", "program": "dft", "energy_above_hull_meV_per_atom": 33, "magnetic_order": "ferromagnetic", "kind_of_order_is_decided_in_this_method": false}, "notes_on_the_results": {"notes": ["The plasma frequency is 2.11 eV along b, 1.50 at 2° from [101] and 0.52 at 4° from [10−1], with a root mean square of 1.53.", "The resistivity times λ is 29.0 × 10⁻¹⁶ Ω m² along b, 52.3 at 3° from [101] and 245 at 3° from [10−1], with a harmonic mean of 52.0.", "The mean plasma frequency is 1.35 eV for the majority spin and 0.71 eV for the minority spin, which add in squares. In these sums the two spins have 0.46 and 0.06 states per eV and atom, with root-mean-square velocities of 1.94 and 2.90 × 10⁵ m/s. With one relaxation time, the current's spin polarisation is 56%, in favour of the majority spin.", "The remaining notes are on the crystal's structure and ground state.", "The magnetic order is undecided, since the lowest states are too close to rank with confidence."]}, "run_times": {"this_property": ["r²SCAN+rVV10 single point with band energies, 5 runs (12 atoms, 336 k-points, spin-polarised): from 78 s (bands at 74 k-points) to 2.1 min (bands at 320 k-points) on 16 vCPUs (Intel Xeon), summing to 8.4 min.", "BoltzTraP2, band interpolation and Boltzmann transport, 3 runs (12 atoms): from 2 s (9 bands, 74 irreducible k-points) to 4 s (10 bands, 511 irreducible k-points) on 4 vCPUs (AMD EPYC), summing to 10 s.", "Together these used 2.3 vCPU-hours."]}}